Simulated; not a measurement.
{"formula": "CaFe3O5", "space_group": "Cmcm", "property": "effective masses", "method": {"name": "r²SCAN+U without spin–orbit coupling or phonons, as the bare bands' conductivity masses, averaged over each edge's carriers at 300 K", "program": "The DFT code and BoltzTraP2 26.3.1"}, "notes": ["A carrier's mass is the harmonic mean over directions.", "The distance to the next band is the least at one k-point, among the states within 0.1 eV of the edge.", "The masses are averaged over magnetic domains.", "The moments are held in their order, which a real crystal may have lost at 300 K. Another order, even of nearly the same energy, can halve or double a heavy mass.", "Values are capped at 50 mₑ. A heavier mass is only rough, and the interpolation's noise can make it far too light.", "These masses can depend strongly on the U, and with the same U two codes differed by a quarter in one of our tests. Real carriers in such a crystal may hop as small polarons, which are left out.", "The remaining notes are on the crystal's structure and ground state.", "In our tests on oxides, the gap in r²SCAN with a U missed measured ones by 0.5 eV on average, and was about as often too wide as too narrow.", "r²SCAN+U can choose the wrong magnetic order, or give one to a crystal that really has none."], "caution": "Some of these results are doubtful; see the notes after them.", "structure": {"cell": {"a": 3.032, "b": 10.109, "c": 12.584}, "sites": [["Ca", "4c", 0, 0.4785, 0.25], ["Fe", "4a", 0, 0, 0], ["Fe", "8f", 0, 0.2669, 0.6101], ["O", "4c", 0, 0.8074, 0.25], ["O", "8f", 0, 0.0969, 0.1357], ["O", "8f", 0, 0.3485, 0.0528]], "relaxed_in": "r²SCAN+U (U = 2.5 eV on Fe)", "starting_structure": "a measured one from the Crystallography Open Database"}, "values": {"electron_mass_mₑ": 15, "electron_masses_by_direction_mₑ": {"along a": 6.7, "along c": 36, "along b": 46}, "electron_density_of_states_mass_mₑ": 18, "effective_density_of_conduction_states_at_300_K_per_cm3": 1.9e+21, "distance_to_the_next_conduction_band_of_its_spin_eV": 0.0, "hole_mass_mₑ": 10, "hole_masses_by_direction_mₑ": {"along a": 5.6, "along b": 8.9, "along c": "over 50"}, "hole_density_of_states_mass_mₑ": 9.6, "effective_density_of_valence_states_at_300_K_per_cm3": 7.5e+20, "distance_to_the_next_valence_band_of_its_spin_eV": 0.0}, "ground_state": {"method": "r²SCAN+U", "program": "dft", "energy_above_hull_meV_per_atom": 0, "magnetic_order": "antiferromagnetic"}, "notes_on_the_results": {"notes": ["Holes: 5.61 mₑ along a, 8.86 along b and 130 along c, with a harmonic mean of 10.0. Their density-of-states mass, with all bands and valleys, is 9.61 mₑ. At the edge's own wavevector, the next band of its spin lies 0.02 eV lower. Among the states within 0.1 eV of the edge, that vertical distance falls to zero.", "The magnetic cell is twice as large as the crystal's primitive cell. That folds the bands, so the next band can be the same one, brought from another wavevector.", "The remaining notes are on the crystal's structure and ground state.", "The lowest calculated mixture of competing phases rests on the fitted energy of Fe, with which that metal's compounds are usually off by 0.1 eV for each of its atoms, and seldom by over 0.3. Alloys and other metal-rich compounds of Fe are left out in r²SCAN+U, and one of them might lower the mixture.", "In its magnetic order, a distortion shifts atoms by up to 0.01 Å, which is averaged out in the structure that is given."], "on_the_method": {"known_error": "We have no test on magnets or on bands as narrow as its electrons' and holes', whose masses depend strongly on the functional and the U, and whose real carriers often hop as small polarons."}}, "run_times": {"this_property": ["r²SCAN+U single point with band energies, 5 runs (36 atoms, 96 k-points, spin-polarised): from 98 s (bands at 1 k-point) to 4.2 min (bands at 320 k-points) on 16 vCPUs, summing to 14 min.", "BoltzTraP2, band interpolation and Boltzmann transport (36 atoms, 28 bands, 173 irreducible k-points): 7 s on 4 vCPUs (AMD EPYC).", "Together these used 3.8 vCPU-hours."]}}